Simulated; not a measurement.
{"formula": "Ca3PdN", "space_group": "Pmma", "property": "plasma frequency and Fermi velocity", "method": {"name": "r²SCAN", "program": "The DFT code and BoltzTraP2 26.3.1", "known_error": "In our tests on 28 metals, its plasma frequencies missed the measured ones by 13% in the median and were mostly too high, most of all in the magnets Fe and FeSn, at 1.7 and 2.6 times the measured."}, "notes": ["BoltzTraP2 interpolated the bands from 1100 irreducible k-points. The sums over the Fermi surface are at 300 K, without spin–orbit coupling. The plasma frequency is Drude's, unscreened. All electrons are taken to have one mean free path λ, which isn't calculated. Correlations that make electrons heavier are left out.", "These are the figures of the magnetic order that is given, and can change much with that order."], "caution": "The crystal's structure or ground state is in some doubt; see the notes after the results.", "structure": {"cell": {"a": 4.808, "b": 4.782, "c": 9.517}, "sites": [["Ca", "2e", 0.25, 0, 0.1145], ["Ca", "2e", 0.25, 0, 0.6162], ["Ca", "2f", 0.25, 0.5, 0.3227], ["Pd", "2f", 0.25, 0.5, 0.9165], ["N", "2e", 0.25, 0, 0.3567]], "relaxed_in": "r²SCAN", "starting_structure": "a calculated one from the Alexandria database"}, "values": {"plasma_frequency_eV": 2.71, "rms_fermi_velocity_1e5_m_per_s": 4.72, "resistivity_times_mean_free_path_1e-16_ohm_m2": 34.1, "lowest_plasma_frequency_eV": 1.56, "highest_plasma_frequency_eV": 3.23, "resistivity_times_mean_free_path_along_best_axis_1e-16_ohm_m2": 22.9, "resistivity_times_mean_free_path_along_worst_axis_1e-16_ohm_m2": 77.5, "spin_polarisation_of_current_percent": -11}, "ground_state": {"method": "r²SCAN", "program": "dft", "energy_above_hull_meV_per_atom": 115, "magnetic_order": "ferromagnetic", "kind_of_order_is_decided_in_this_method": false}, "notes_on_the_results": {"notes": ["The plasma frequency is 3.23 eV along a, 3.04 along b and 1.56 along c, with a root mean square of 2.71.", "The resistivity times λ is 22.9 × 10⁻¹⁶ Ω m² along a, 31.8 along b and 77.5 along c, with a harmonic mean of 34.1.", "The mean plasma frequency is 1.81 eV for the majority spin and 2.02 eV for the minority spin, which add in squares. In these sums the two spins have 0.14 and 0.13 states per eV and atom, with root-mean-square velocities of 4.38 and 5.05 × 10⁵ m/s. With one relaxation time, the current's spin polarisation is 11%, in favour of the minority spin.", "The remaining notes are on the crystal's structure and ground state.", "The magnetic order is undecided, since no order with opposed spins was tried. DFT often gives a metal weak moments that the real one lacks, so this one's may not be real."]}, "run_times": {"this_property": ["r²SCAN single point with band energies, 8 runs (10 atoms, 450 k-points, spin-polarised): from 30 s (bands at 69 k-points) to 55 s (bands at 550 k-points) on 16 vCPUs (Intel Xeon), summing to 5.7 min.", "BoltzTraP2, band interpolation and Boltzmann transport, 4 runs (10 atoms, 7 bands): from 5 s (69 irreducible k-points) to 10 s (1,100 irreducible k-points) on 4 vCPUs (Intel Xeon), summing to 27 s.", "Together these used 93 vCPU-minutes."]}}